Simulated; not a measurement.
{"formula": "Cs2RbAg3P2", "space_group": "R-3m", "property": "band gap", "method": {"name": "HSE06, without phonons or spin–orbit coupling, but for the values that name the coupling", "program": "dft", "known_error": "In our tests on 80 compounds of Cu or Ag, HSE06 missed the measured gap by 0.35 eV on average, and was usually too narrow."}, "notes": ["Coordinates of k are in the reciprocal axes of the conventional cell."], "values": {"band_gap_eV": 2.1, "gap_type": "indirect", "valence_top_at": "zone-boundary point k = (0, 0.5, 1)", "conduction_bottom_at": "zone-boundary point k = (0, 0, 1.5)", "least_direct_gap_eV": 2.22, "least_direct_gap_at": "zone-boundary point k = (0, 0.5, 1)", "band_gap_with_spin_orbit_eV": 2.09}, "structure": {"cell": {"a": 6.269, "c": 21.303}, "sites": [["Cs", "6c", 0, 0, 0.4071], ["Rb", "3a", 0, 0, 0], ["Ag", "9d", 0.5, 0, 0.5], ["P", "6c", 0, 0, 0.2437]], "relaxed_in": "r²SCAN+rVV10", "starting_structure": "a calculated one, made by putting other elements into a structure from the Materials Project or the Crystallography Open Database and relaxing it with the learned potential PET-OMat"}, "ground_state": {"method": "r²SCAN+rVV10", "program": "dft", "energy_above_hull_meV_per_atom": 33, "band_gap_eV": 1.74, "magnetic_order": "none"}, "notes_on_the_results": {"notes": ["The gap with spin–orbit coupling is HSE06's, less the 0.01 eV that the coupling takes from the gap in r²SCAN on this structure."]}, "run_times": {"this_property": ["HSE06 single point with band energies (8 atoms, 50 k-points, bands at 4 k-points): 17 s on 16 vCPUs (AMD EPYC).", "r²SCAN single point, 2 runs (8 atoms): 7 s (196 k-points) and 12 s (50 k-points) on 4 vCPUs.", "r²SCAN single point with band energies, 3 runs (8 atoms, 50 k-points): from 7 s (bands at 7 k-points) to 12 s (bands at 35 k-points) on 4 vCPUs, summing to 30 s.", "r²SCAN+SOC single point with band energies (8 atoms, 50 k-points, with a search for the band edges over many further k-points): 13 s on 16 vCPUs (Intel Xeon).", "Together these used 11 vCPU-minutes.", "Of these, the runs added for a study of the band edges with spin–orbit coupling (methods run: r²SCAN, r²SCAN+SOC) used 6.7 vCPU-minutes.", "A calculation may also rest on runs that weren't added for it."]}}